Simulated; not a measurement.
{"formula": "C26H34N4O10", "space_group": "P-1", "property": "spin–orbit splittings at the band edges", "method": {"name": "r²SCAN with spin–orbit coupling", "program": "dft", "known_error": "In our tests on 11 semiconductors with no atom heavier than tellurium, r²SCAN's split-off energies were typically 5% under the measured ones (in Carrier and Wei, arXiv:cond-mat/0403409), while its gaps are usually too narrow, and its spin splittings have had only one test against measurement (Sakano et al., arXiv:1205.3005)."}, "notes": ["The bands, and so the gap, were made self-consistent with spin–orbit coupling, with no atom moved.", "The crystal has an inversion, which with time reversal keeps every level twofold, so no band's spins are split.", "Coordinates of k are in the reciprocal axes of the conventional cell.", "The remaining notes are on the crystal's structure and ground state.", "In a crystal of molecules, the gap in r²SCAN+rVV10 was typically 35 to 45% narrower than by G₀W₀ in our tests."], "caution": "The crystal's structure or ground state is in some doubt; see the notes after the results.", "structure": {"cell": {"a": 6.709, "b": 9.042, "c": 11.317, "alpha": 76.5, "beta": 75.52, "gamma": 85.07}, "sites": [["C", "2i", 0.1023, 0.3636, 0.4799], ["C", "2i", 0.1076, 0.617, 0.5153], ["C", "2i", 0.1266, 0.7798, 0.0867], ["C", "2i", 0.1512, 0.6315, 0.1526], ["C", "2i", 0.1645, 0.8107, 0.9569], ["C", "2i", 0.208, 0.4802, 0.4952], ["C", "2i", 0.2157, 0.5148, 0.0897], ["C", "2i", 0.2277, 0.6949, 0.893], ["C", "2i", 0.2283, 0.7423, 0.527], ["C", "2i", 0.255, 0.546, 0.9588], ["C", "2i", 0.3197, 0.4246, 0.8923], ["C", "2i", 0.406, 0.1962, 0.8522], ["C", "2i", 0.4126, 0.2964, 0.7412], ["H", "2i", 0.0006, 0.9319, 0.3809], ["H", "2i", 0.0766, 0.8686, 0.1383], ["H", "2i", 0.12, 0.6071, 0.2539], ["H", "2i", 0.1995, 1.0102, 0.6663], ["H", "2i", 0.1826, 0.2584, 0.4631], ["H", "2i", 0.1429, 0.925, 0.9042], ["H", "2i", 0.1482, 0.0834, 0.2247], ["H", "2i", 0.2335, 0.3997, 0.1423], ["H", "2i", 0.2542, 0.7208, 0.792], ["H", "2i", 0.3716, 0.4649, 0.4887], ["H", "2i", 0.3245, 0.2281, 0.0397], ["H", "2i", 0.3561, 0.5372, 0.7007], ["H", "2i", 0.369, 0.1115, 0.2403], ["H", "2i", 0.4025, -0.0087, 0.4138], ["H", "2i", 0.4406, 0.0758, 0.8723], ["H", "2i", 0.4464, 0.2784, 0.6475], ["H", "2i", 0.5363, 0.1376, 0.3871], ["O", "2i", 0.0539, 0.0357, 0.694], ["O", "2i", 0.1848, 0.8767, 0.4787], ["O", "2i", 0.2779, 0.1358, 0.1821], ["O", "2i", 0.3742, 0.7038, 0.5826], ["O", "2i", 0.5148, 0.0508, 0.3529], ["N", "2i", 0.3484, 0.2776, 0.9438], ["N", "2i", 0.36, 0.4372, 0.7677]], "relaxed_in": "r²SCAN+rVV10", "starting_structure": "a measured one from the Crystallography Open Database"}, "values": {"r²SCAN_gap_without_the_coupling_eV": 3.35, "r²SCAN_gap_with_the_coupling_eV": 3.35, "valence_top_at": "zone-boundary point k = (0.5, 0.5, 0.5)", "conduction_bottom_at": "near k = (−0.17, 0.21, 0.27)", "valence_spin_splitting_meV": 0, "valence_spin_splitting_coefficient_α_eV_Å": 0, "conduction_spin_splitting_meV": 0, "conduction_spin_splitting_coefficient_α_eV_Å": 0}, "ground_state": {"method": "r²SCAN+rVV10", "program": "dft", "energy_above_hull_meV_per_atom": 130, "magnetic_order": "none"}, "notes_on_the_results": {"notes": ["Without the coupling, neither edge is a threefold level that lies clear of the other bands, so no split-off energy is given.", "The remaining notes are on the crystal's structure and ground state.", "Its volume ends 9% smaller and its cell's a ends 7% shorter than in the measured structure from which it began. The calculation leaves out thermal and zero-point expansion."]}, "run_times": {"this_property": ["r²SCAN single point, 2 runs (74 atoms): 5 s (18 k-points) and 38 s (60 k-points) on 16 vCPUs.", "r²SCAN single point with band energies, 2 runs (74 atoms, 18 k-points): 26 s (bands at 77 k-points) and 35 s (bands at 96 k-points) on 16 vCPUs.", "r²SCAN+SOC single point with band energies (74 atoms, 18 k-points, with a search for the band edges over many further k-points): 43 s on 16 vCPUs (AMD EPYC).", "Together these used 39 vCPU-minutes."]}}